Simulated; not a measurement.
{"film": "amorphous InGaZnO₄ of low density (4.75 g/cm³)", "defect": "an oxygen vacancy", "method": "Plane-wave PAW DFT in VASP 6.6.1, with the potentials In_d, Ga_d_GW, Zn, O and H, at 450 eV, in a periodic amorphous cell of about 72 metal atoms, made self-consistent at the one k-point (¼, ¼, ¼). Each run begins with a rough one in PBEsol, which in a charged cell gives a BRMIX warning, as it starts from neutral atoms. Every run is a single point at a structure that r²SCAN relaxed in our DFT code, in a cell that a learned potential had quenched. A defect's structure is a minimum from a search about one site. It needn't be the lowest there, nor its charge the stable one. The cell has one defect for about 100 O, and a uniform background cancels any charge. Its O are matched to the perfect film's by the least movement, which also names any vacant site, and a distance from the defect is from the nearest of that site and its H. r²SCAN and LAK are meta-GGAs, and HSE06 is a screened hybrid. A hyperfine coupling, as ESR or ENDOR sees it, is between the cell's one unpaired electron and a nucleus, with the atoms at rest, scalar relativity and no spin–orbit coupling. It has an isotropic (Fermi contact) part and a dipolar one, and its principal values include both. The core's polarisation is included for O, and left out for the metals. The nuclear g-factors are 5.586 for ¹H, −0.758 for ¹⁷O, 1.231 for ¹¹⁵In, 1.344 for ⁶⁹Ga and 0.350 for ⁶⁷Zn, from PySCF's table. An atom's spin is that within its own sphere, so the atoms' spins add up to less than one, and H's small sphere holds only about 37% of a neutral H atom's. The spread is the share of the atoms over which the spin lies, by the participation ratio of their spins' sizes. The pattern's standard deviation is that in field of all the ESR lines together, resolved splittings included, from the couplings of all the cell's In, Ga and H, taken as those isotopes, over all directions, at a g of 2 and in a much greater field. It isn't one line's width, and where one nucleus gives most of it, ESR may see separate lines. In, Ga and Zn count as bonded to O within 2.65, 2.35 and 2.5 Å, and to H within 2.45, 2.2 and 2.25, and H to O within 1.3.", "film's_making": "The film is modelled by 8 cubic, periodic and stoichiometric cells of 168 atoms, with no surface and no hydrogen of their own. A learned potential cooled each from a melt, at 10 K/ps from 1,900 to 700 K, in a swollen box that it then released, which left it less dense, with wider voids. r²SCAN relaxed the cells to zero pressure, though a cube keeps a shear stress of about 1 GPa, and aged them: it put a vacancy (neutral, and +2) or a proton at each O, or a hydride beside each metal atom, relaxed, undid that and relaxed again, and kept any form that was over 0.04 eV lower with no O–O or metal–metal bond. A wider search can still find lower ones. A sputtered or ALD film isn't made so, and its structure may differ.", "known_errors": "Such a form is almost never the stable one, and many sites have none. Of about 2,100, 99% lay over the mean of the two neighbouring charges in HSE06, and a neutral H atom by 1.7 to 3.2 eV. In eight small radicals in r²SCAN, each element's largest principal values were on average within 3% of those of PySCF with all electrons. In another, whose spin lies in a p orbital of O, r²SCAN's isotropic part there was 50% too large, and HSE06's 4%. At a Zn with spin in its d shell, the core's term that is left out can exceed the isotropic coupling. In six defects' cells in r²SCAN, four k-points moved the largest isotropic coupling by at most 3%, though in three the gap closed, so a larger cell, which wasn't tried, might not hold the electron so. LAK's and HSE06's values are at r²SCAN's structure, and would differ at their own. No second code has repeated a film.", "lab_check": "Against the largest principal values at ten nuclei, of interstitial Zn in ZnSe, H in CaF₂, muonium in MgO and the radicals ZnH, GaO and InO, HSE06's median miss was 5%, with eight within 30%, which passes our bars of 15% and three quarters. r²SCAN's was 5%, and LAK's 6%. But the only Ga and In among them, in GaO and InO, were 46 and 68% too small in HSE06, 30 and 44% in r²SCAN, and 10 and 12% in LAK. We found no measured coupling of a vacancy, or in a film.", "series": "Hyperfine couplings: oxygen vacancies in amorphous InGaZnO₄ of low density (4.75 g/cm³)", "cell": {"name": "cell 2, site 110", "atoms_with_no_defect": "In24 Ga24 Zn24 O96", "side_Å": 13.91, "film's_density_g/cm³": 4.75}, "charge": "+1", "metals_about_the_vacant_site_in_the_perfect_film": "In2Ga", "atoms_within_4_Å_of_the_defect_or_described_below,_by_their_numbers_in_this_cell,_xyz_in_Å": "the vacant site: 0.00 0.00 0.00; Ga 40: 0.05 0.05 1.74; O 161: 0.45 -0.49 -2.11; In 14: -1.58 -0.08 -1.69; In 15: 2.28 0.07 -0.47; O 130: 1.66 0.96 1.38; O 86: -1.96 1.36 -0.20; O 72: 0.68 -1.59 2.18; O 108: 2.10 -2.04 -0.69; Ga 43: 0.98 -2.29 -2.17; Zn 53: -1.15 2.92 -1.04; O 102: -1.03 0.67 3.07; O 148: 2.29 1.67 -1.80; O 123: -2.73 -1.80 -0.93; Zn 70: 1.46 -2.95 1.01; O 89: -1.03 1.76 -2.82; In 11: 1.04 1.19 -3.43; In 1: 0.52 -2.41 4.08", "electrons": "one more than O²⁻, OH⁻, H⁻ and H₂ need", "spin's_spread": {"r²SCAN": 0.047, "LAK": 0.046, "HSE06": 0.039}, "atom_with_the_most_spin_in_its_sphere": {"r²SCAN": "Ga 40", "LAK": "Ga 40", "HSE06": "Ga 40"}, "nuclei,_which_are_any_H_and_the_atoms_with_the_most_spin_or_contact_density": [{"nucleus": "⁶⁹Ga of atom 40", "neighbours": "O at 1.82, 1.82 and 1.88 Å; nearest metal In at 3.14 Å", "from_the_defect_Å": 1.74, "in_the_perfect_film": "O at 1.82, 1.82, 1.83 and 1.88 Å; nearest metal In at 2.92 Å", "moved_from_there_Å": 0.12, "spin_in_s,_p_and_d": {"r²SCAN": "0.100 0.085 0.005", "LAK": "0.104 0.085 0.004", "HSE06": "0.105 0.087 0.008"}, "isotropic_coupling_MHz": {"r²SCAN": 1967, "LAK": 2051, "HSE06": 2036}, "principal_values_MHz": {"r²SCAN": [1912, 1914, 2076], "LAK": [1990, 1992, 2170], "HSE06": [1978, 1980, 2150]}}, {"nucleus": "¹⁷O of atom 72", "neighbours_(and_how_many_O_each_metal_has)": "Ga at 1.82 Å (3 O), Zn at 1.95 Å (4 O), In at 2.07 Å (4 O)", "from_the_defect_Å": 2.79, "in_the_perfect_film": "Ga at 1.82 Å (4 O), Zn at 1.94 Å (4 O), In at 2.04 Å (4 O)", "moved_from_there_Å": 0.08, "spin_in_s,_p_and_d": {"r²SCAN": "0.008 0.039 0.000", "LAK": "0.008 0.044 0.000", "HSE06": "0.009 0.037 0.000"}, "isotropic_coupling_MHz": {"r²SCAN": -75.4, "LAK": -75.5, "HSE06": -79.3}, "principal_values_MHz": {"r²SCAN": [-67.1, -67.4, -91.6], "LAK": [-67.2, -67.3, -91.9], "HSE06": [-70.8, -71.3, -95.9]}}, {"nucleus": "¹⁷O of atom 130", "neighbours_(and_how_many_O_each_metal_has)": "Ga at 1.86 Å (4 O), Ga at 1.88 Å (3 O), In at 2.15 Å (5 O)", "from_the_defect_Å": 2.36, "in_the_perfect_film": "Ga at 1.81 Å (4 O), Ga at 1.88 Å (4 O), In at 2.22 Å (5 O)", "moved_from_there_Å": 0.39, "spin_in_s,_p_and_d": {"r²SCAN": "0.013 0.033 0.000", "LAK": "0.013 0.037 0.000", "HSE06": "0.015 0.032 0.000"}, "isotropic_coupling_MHz": {"r²SCAN": -124, "LAK": -123, "HSE06": -134}, "principal_values_MHz": {"r²SCAN": [-116, -117, -137], "LAK": [-116, -116, -136], "HSE06": [-126, -128, -149]}}, {"nucleus": "¹¹⁵In of atom 15", "neighbours": "O at 2.08, 2.08, 2.13, 2.15 and 2.52 Å; nearest metal Ga at 3.14 Å", "from_the_defect_Å": 2.33, "in_the_perfect_film": "O at 2.09, 2.11, 2.14, 2.16 and 2.22 Å; nearest metal Ga at 2.92 Å", "moved_from_there_Å": 0.21, "spin_in_s,_p_and_d": {"r²SCAN": "0.012 0.003 0.001", "LAK": "0.010 0.002 0.001", "HSE06": "0.014 0.004 0.001"}, "isotropic_coupling_MHz": {"r²SCAN": 373, "LAK": 299, "HSE06": 389}, "principal_values_MHz": {"r²SCAN": [366, 368, 383], "LAK": [293, 295, 310], "HSE06": [381, 383, 403]}}, {"nucleus": "¹¹⁵In of atom 1", "neighbours": "O at 2.01, 2.06, 2.07 and 2.10 Å; nearest metal Zn at 3.25 Å", "from_the_defect_Å": 4.76, "in_the_perfect_film": "O at 2.01, 2.04, 2.05 and 2.10 Å; nearest metal Zn at 3.26 Å", "moved_from_there_Å": 0.05, "spin_in_s,_p_and_d": {"r²SCAN": "0.007 0.003 0.001", "LAK": "0.006 0.003 0.001", "HSE06": "0.007 0.004 0.001"}, "isotropic_coupling_MHz": {"r²SCAN": 205, "LAK": 172, "HSE06": 186}, "principal_values_MHz": {"r²SCAN": [200, 200, 214], "LAK": [167, 168, 182], "HSE06": [181, 181, 196]}}, {"nucleus": "¹¹⁵In of atom 14", "neighbours": "O at 2.06, 2.11, 2.11, 2.20 and 2.23 Å; nearest metal Ga at 3.02 Å", "from_the_defect_Å": 2.31, "in_the_perfect_film": "O at 2.11, 2.13, 2.13, 2.14, 2.28 and 2.30 Å; nearest metal Zn at 3.05 Å", "moved_from_there_Å": 0.18, "spin_in_s,_p_and_d": {"r²SCAN": "0.009 0.001 0.001", "LAK": "0.007 0.000 0.001", "HSE06": "0.010 0.002 0.001"}, "isotropic_coupling_MHz": {"r²SCAN": 269, "LAK": 203, "HSE06": 271}, "principal_values_MHz": {"r²SCAN": [265, 266, 276], "LAK": [199, 201, 210], "HSE06": [266, 267, 281]}}], "ESR_pattern's_standard_deviation_mT": {"whole": {"r²SCAN": 95.4, "LAK": 92.6, "HSE06": 97.7}, "without_the_nucleus_that_adds_most": {"r²SCAN": 54.1, "LAK": 43.1, "HSE06": 54.0}}, "run_times": ["r²SCAN single point with spin, and hyperfine couplings, in VASP (167 atoms): 3,401 s on 16 vCPUs (AMD EPYC).", "LAK single point with spin, and hyperfine couplings, in VASP (167 atoms): 3,054 s on 16 vCPUs (Intel Xeon).", "HSE06 single point with spin, and hyperfine couplings, in VASP (167 atoms): 5,107 s on 32 vCPUs (AMD EPYC)."]}